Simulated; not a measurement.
{"formula": "K3GaS3", "space_group": "C2/m", "property": "band gap", "method": {"name": "HSE06, without phonons or spin–orbit coupling, but for the values that name the coupling", "program": "dft", "known_error": "In our tests on 150 semiconductors to which it gave 1 to 4 eV, HSE06 missed the measured gap by 0.3 eV on average, and was up to about 1 eV too narrow in ionic ones."}, "notes": ["Coordinates of k are in the reciprocal axes of the conventional cell."], "values": {"band_gap_eV": 3.85, "gap_type": "indirect", "valence_top_at": "zone-boundary point k = (0, 1, 0)", "conduction_bottom_at": "Γ", "least_direct_gap_eV": 3.96, "least_direct_gap_at": "Γ", "band_gap_with_spin_orbit_eV": 3.85}, "structure": {"cell": {"a": 8.45, "b": 12.75, "c": 7.44, "beta": 101.64}, "sites": [["K", "4g", 0, 0.178, 0], ["K", "4h", 0, 0.246, 0.5], ["K", "4i", 0.3912, 0, 0.1463], ["Ga", "4i", 0.1708, 0, 0.6495], ["S", "4i", 0.1028, 0, 0.3272], ["S", "8j", 0.2046, 0.3545, 0.2263]], "relaxed_in": "r²SCAN+rVV10", "starting_structure": "a calculated one from the Alexandria database"}, "ground_state": {"method": "r²SCAN+rVV10", "program": "dft", "energy_above_hull_meV_per_atom": 0, "band_gap_eV": 3.2, "magnetic_order": "none"}, "notes_on_the_results": {"notes": ["Spin–orbit coupling doesn't change the gap in r²SCAN on this structure, and so is taken not to change HSE06's."]}, "run_times": {"this_property": ["HSE06 single point with band energies (14 atoms, 18 k-points, bands at 5 k-points): 28 s on 16 vCPUs (Intel Xeon).", "r²SCAN single point (14 atoms, 3×3×3 k-mesh): 7 s on 4 vCPUs (Intel Xeon).", "r²SCAN single point (14 atoms, 5×5×5 k-mesh): 7 s on 16 vCPUs (Intel Xeon).", "r²SCAN single point with band energies (14 atoms, 3×3×3 k-mesh, bands at 76 k-points): 10 s on 16 vCPUs (Intel Xeon).", "r²SCAN single point with band energies, 2 runs (14 atoms, 3×3×3 k-mesh): 12 s (bands at 10 k-points) and 15 s (bands at 20 k-points) on 4 vCPUs (Intel Xeon).", "r²SCAN+SOC single point with band energies (14 atoms, 3×3×3 k-mesh, with a search for the band edges over many further k-points): 12 s on 16 vCPUs (Intel Xeon).", "Together these used 17 vCPU-minutes.", "Of these, the runs added for a study of the band edges with spin–orbit coupling (methods run: r²SCAN, r²SCAN+SOC) used 10 vCPU-minutes.", "A calculation may also rest on runs that weren't added for it."]}}